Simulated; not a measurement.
{"formula": "TiTaTe4", "space_group": "P-3m1", "property": "relaxed structure and formation energy", "method": {"name": "r²SCAN+rVV10", "program": "dft", "known_error": "On layered crystals in our tests, it missed measured formation enthalpies by 0.08 eV per atom and volumes by 1.9% on average. Its competing phases and elements may have used any of our builds. Put on one zero, their energies agreed within 0.13 meV per atom in nine of ten, but about one magnetic run in fifty ended in another state."}, "notes": ["A learned potential took the relaxation's first steps, and DFT finished it. No distortion of lower symmetry was looked for, except any that an order of spins or orbitals brings, so the crystal may be unstable against one.", "The values with spin–orbit coupling rest on a further run, with no atom moved. All the others leave it out.", "The hull is built from a list of measured and predicted phases of these elements, in the same method. Most of those were relaxed by a learned potential and then loosely by DFT, which in a few left the potential's cell as it was.", "In our tests the cohesive energies of 22 transition metals missed by 0.4 eV per atom on average, and a compound carries its elements' errors in proportion.", "The states at the Fermi level are averaged over about 0.1 eV.", "A label such as Te1 counts that element's sites, in the structure's order.", "Through its 6 Te, Ti shares edges with 6 Ti. Through its 6 Te, Ta shares edges with 6 Ta.", "The formation energy is relative to ω-Ti (lower in r²SCAN+rVV10 than its usual form), bcc Ta and trigonal Te.", "Our list of phases has no other structure of this formula, so none was compared.", "The relaxed crystal is itself among the listed phases, one from the Materials Project."], "values": {"formation_energy_eV_per_atom": -0.61, "energy_above_hull_meV_per_atom": 19, "cohesive_energy_eV_per_atom": 4.49, "band_gap_eV": 0.0, "states_at_fermi_level_per_eV_per_atom": 0.6, "unenhanced_sommerfeld_coefficient_mJ_per_K2_per_mol_of_atoms": 1.42, "density_g_per_cm3": 7.49, "volume_Å3_per_atom": 27.33, "magnetic_order": "none", "formation_energy_with_spin_orbit_eV_per_atom": -0.606, "band_gap_with_spin_orbit_eV": 0.0, "states_at_fermi_level_with_spin_orbit_per_eV_per_atom": 0.62, "dimensions_of_bonding": 2, "is_polar": false, "nearest_neighbours_Å": {"Ti–Te": 2.76, "Ta–Te": 2.8}, "neighbours": {"Ti": "6 Te at 2.76 Å [TiTe₆ octahedron, angles 85 to 95°]", "Ta": "6 Te at 2.80 Å [TaTe₆ octahedron, angles 84 to 96°]", "Te1": "3 Ti at 2.76 Å", "Te2": "3 Ta at 2.80 Å"}, "shortest_distances_of_other_pairs_Å": {"Ti–Ti": 3.74, "Ta–Ta": 3.74}, "lowest_mixture_of_other_formulas": [{"formula": "TaTe2", "space_group": "C2/m", "share_of_atoms": 0.5, "formation_energy_eV_per_atom": -0.428, "structure_is_from": "the Materials Project"}, {"formula": "TiTe2", "space_group": "P-3m1", "share_of_atoms": 0.5, "formation_energy_eV_per_atom": -0.83, "structure_is_from": "the Materials Project"}], "energy_above_that_mixture_meV_per_atom": 19}, "structure": {"cell": {"a": 3.736, "c": 13.568}, "sites": [["Ti", "1a", 0, 0, 0], ["Ta", "1b", 0, 0, 0.5], ["Te", "2d", "1/3", "2/3", 0.1267], ["Te", "2d", "1/3", "2/3", 0.6313]], "relaxed_in": "r²SCAN+rVV10", "before_relaxation": {"source": "a calculated one from the Materials Project", "space_group": "P-3m1", "cell": {"a": 3.736, "c": 14.133}, "sites": [["Ti", "1a", 0, 0, 0], ["Ta", "1b", 0, 0, 0.5], ["Te", "2d", "1/3", "2/3", 0.1229], ["Te", "2d", "1/3", "2/3", 0.6281]]}}, "notes_on_the_results": {"notes": ["The strongest bonds, judged by their lengths, form layers, and the shortest contact between those is Te–Te at 3.93 Å.", "Weak moments appear on a coarse mesh of k-points, but not on the finest."]}, "run_times": {"relaxation_and_ground_state": ["The learned potential PET-MAD, first guess at the structure, which DFT may not use (6 atoms): 23 s on 4 vCPUs (Intel Xeon).", "r²SCAN+rVV10 single point, 10 runs: from 5 s (6 atoms, 225 k-points, light settings) to 87 s (24 atoms, 72 k-points, spin-polarised, light settings) on 4 vCPUs, summing to 3.5 min.", "r²SCAN+rVV10 single point, 2 runs (12 atoms, spin-polarised, light settings): 7 s (144 k-points) and 15 s (150 k-points) on 16 vCPUs (AMD EPYC).", "r²SCAN+rVV10 relaxation, 4 runs (6 atoms): from 17 s (676 k-points, 5 steps) to 45 s (300 k-points, spin-polarised, 7 steps) on 4 vCPUs, summing to 1.9 min.", "r²SCAN+rVV10 relaxation (6 atoms, 676 k-points, spin-polarised, 5 steps): 16 s on 16 vCPUs (AMD EPYC).", "r²SCAN+rVV10 single point with band energies (6 atoms, 324 k-points, bands at 165 k-points): 16 s on 4 vCPUs (Intel Xeon 6975P-C).", "r²SCAN+rVV10 single point with density of states (6 atoms, 144 k-points, 1,152-point k-mesh for the density of states): 14 s on 4 vCPUs (Intel Xeon Platinum 8488C).", "r²SCAN+rVV10+SOC single point with density of states (6 atoms, 144 k-points, 1,152-point k-mesh for the density of states): 4 s on one H100 GPU.", "Together these used 35 vCPU-minutes and 4 s of an H100."]}}